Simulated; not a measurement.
{"material": "amorphous SiO₂/largely crystalline HfO₂ with an oxide layer of 50% Mo and 50% Zr", "family": "dipole layers between amorphous silica and largely crystalline hafnia", "design": {"dopant": "Zr", "codopant": "Mo", "share": 50}, "added_cations_1e14_per_cm2": {"Mo": 3.63, "Zr": 3.63}, "method": "Learned potentials made this structure. NEP89 quenched the two films, and PET-MAD relaxed them, and then, with every mass set to 25 u, melted the middle of the stack at 5000 K, held it at 3200 K for 4.5 ps, cooled it to 1400 K in 9 ps and then to 100 K, and relaxed it. r²SCAN at 500 eV (PAW, Γ point, dipole correction) then relaxed it for up to 12 steps, towards 0.12 eV/Å. Atoms tagged 0 stayed where the potentials put them, and those tagged 2 moved as one body. The undoped stacks' and crystalline oxides' values were calculated beforehand in the DFT code, with the same PAW files. A threshold shift is the vacuum step of a blank, which is the same stack with a layer of HfO₂, less this stack's.", "check_against_measurements": "This method missed its check: for six elements, differences between mean shifts were 0.32 V off, where 0.25 was allowed and predicting no change gives 0.44. That supports a large change's direction, and not its size. The other quantities are unchecked. No measured shift was compared for Mo. No measured shift was compared for Zr.", "limits": "There is no silicon channel, gate metal or fixed charge, and the layer was put at the interface by hand. The potentials have no explicit long-range electrostatics. PET-MAD's energies favour large dipoles more than r²SCAN's do, so it probably exaggerates differences between layers. The slab's free faces can set its gap. The melt's height is fixed by an assumed volume for each oxide, which the added thickness mostly repeats.", "note": "This is one small glass. Its step scatters from glass to glass by 0.6 to 1.2 V, depending on the layer, so only the mean of many is a prediction. A state's shares are as the DFT code divides it among the atoms, and another division would give other shares.", "zero_of_the_shifts": "The blank only adds HfO₂ to HfO₂, which should shift nothing, yet its vacuum step lies 0.26 ± 0.05 V from that of the stack with no layer, for an unknown cause. So the zero of these shifts is unsure by about that much, and those from the blank were mostly more negative than the measured ones. This layer's mean shift is negative from the blank and positive from the stack with no layer, so the calculation doesn't show which way it moves a threshold.", "threshold_shift_of_all_cells_V": {"mean": -0.153, "standard_error": 0.071, "cells": 123, "mean_from_the_stack_with_no_layer": 0.115}, "r2SCAN": {"vacuum_step_hafnia_less_silica_eV": -1.801, "slab_gap_eV": 2.515, "highest_filled_state_shares": {"Si": 0.03, "O": 0.95, "Hf": 0.0, "Zr": 0.01, "Mo": 0.0}, "lowest_empty_state_shares": {"Si": 0.0, "O": 0.38, "Hf": 0.02, "Zr": 0.04, "Mo": 0.57}, "threshold_shift_V": 0.273, "largest_force_left_eV_per_angstrom": 0.102, "dopants": {"Mo": {"effective_coordination_number": 3.81, "oxygen_bond_angstrom": 1.773, "share_of_its_oxygens_on_Si": 0.13, "share_of_its_oxygens_on_Hf": 0.33}, "Zr": {"effective_coordination_number": 4.65, "oxygen_bond_angstrom": 2.054, "share_of_its_oxygens_on_Si": 0.33, "share_of_its_oxygens_on_Hf": 0.28}}, "Si_O_Si_bridges": 44, "oxygens_on_one_Si": 8, "O_O_bonds": 0}, "structure_from_the_learned_potentials": {"cell_angstrom": [10.5, 10.5, 30.0], "elements": "Si O O O O O O O O O Si O Si O O Si Si Si O O O O Si O O O O O Si O O Si O O O Si Si O O O O O O O O Si O Si O O Si Si Si O Si Si Si Si O O Si O O Si O O O Si O O Si O O O Hf Hf Hf O O Hf Hf O O O O Hf O O O Hf O O Hf O O O Hf O O Hf Hf Hf O Hf O O O O Hf O Hf O O O Hf Hf O O O O Hf O Hf O Hf O O O O Hf O O O O O O O Hf O O O O Hf Hf O O O O O O Zr O O O O Mo O Mo O Zr Zr O O Zr O O O Mo O Mo O O", "tags": "1011111110001011000010010010010011111100010010001011111110001100110001112112111111112222111212121212212112212222211121222121221212221121112112221111111111111111111111111111", "positions_angstrom": [[6.911, 4.44, 11.388], [1.604, 3.578, 8.563], [9.092, 1.466, 9.671], [1.097, 2.207, 10.68], [7.408, 5.88, 11.928], [0.883, 10.086, 10.249], [7.995, 9.624, 9.64], [5.779, 4.678, 10.25], [5.409, 9.718, 10.612], [5.848, 6.997, 8.926], [1.526, 3.075, 7.03], [8.261, 9.441, 5.299], [8.482, 1.929, 11.094], [1.726, 1.472, 6.965], [9.767, 7.047, 11.71], [0.512, 6.472, 10.832], [8.939, 3.014, 5.945], [4.393, 4.19, 6.972], [9.164, 0.213, 7.422], [5.529, 4.785, 5.914], [3.271, 0.774, 10.164], [5.599, 0.946, 6.127], [9.341, 0.075, 5.804], [7.789, 1.323, 14.148], [7.541, 5.536, 7.483], [2.897, 3.779, 6.366], [1.656, 3.781, 13.133], [0.413, 10.182, 5.542], [8.28, 0.438, 8.742], [1.709, 6.551, 11.865], [4.138, 5.215, 8.205], [7.196, 8.347, 5.931], [0.422, 4.893, 10.412], [7.463, 8.497, 11.781], [2.019, 0.412, 12.465], [9.365, 1.162, 13.819], [1.491, 8.897, 9.315], [4.071, 2.715, 13.129], [1.435, 9.415, 7.782], [3.192, 10.084, 5.894], [8.231, 4.339, 5.242], [9.521, 1.804, 12.311], [5.116, 2.912, 7.668], [6.744, 0.899, 8.457], [8.33, 6.83, 9.703], [7.1, 5.345, 5.924], [7.702, 2.66, 6.969], [7.386, 6.855, 8.427], [3.051, 8.739, 9.745], [7.171, 6.848, 5.243], [1.498, 3.682, 10.157], [4.866, 5.852, 9.564], [1.806, 0.774, 10.919], [8.038, 3.449, 10.76], [4.111, 9.966, 9.679], [8.214, 7.121, 11.306], [6.993, 9.792, 10.905], [1.708, 10.411, 6.526], [7.702, 8.119, 7.46], [9.097, 1.572, 5.153], [3.228, 3.949, 12.544], [3.725, 5.434, 13.012], [4.488, 10.1, 8.123], [6.295, 1.896, 7.266], [0.761, 7.468, 9.547], [10.238, 10.323, 13.976], [5.653, 8.899, 5.949], [4.717, 10.113, 6.514], [10.487, 3.394, 6.456], [2.918, 3.983, 10.928], [3.262, 6.821, 12.197], [4.081, 6.611, 10.765], [4.689, 5.858, 24.847], [1.147, 5.8, 21.167], [5.22, 5.925, 19.572], [6.128, 9.361, 23.32], [10.412, 2.254, 19.339], [4.041, 4.1, 19.23], [8.97, 9.371, 21.018], [7.875, 0.559, 20.715], [2.602, 7.585, 20.742], [5.953, 3.59, 15.338], [6.562, 4.209, 19.139], [6.429, 5.818, 21.198], [2.248, 5.86, 24.795], [0.878, 2.36, 23.315], [9.94, 9.36, 24.846], [5.013, 0.611, 23.029], [3.722, 5.842, 21.015], [5.183, 2.313, 19.503], [6.42, 9.359, 21.168], [10.262, 7.61, 23.032], [5.196, 9.234, 19.481], [5.014, 7.609, 23.033], [6.257, 2.313, 17.586], [10.264, 4.111, 23.031], [10.47, 9.319, 19.504], [2.248, 2.36, 24.788], [2.667, 6.645, 16.997], [8.794, 4.108, 24.424], [6.131, 2.36, 23.325], [7.917, 4.09, 20.705], [9.94, 5.859, 24.846], [7.868, 7.624, 20.745], [1.484, 4.448, 15.871], [5.014, 4.108, 23.032], [2.289, 0.607, 22.833], [7.246, 0.833, 11.478], [0.879, 5.861, 23.32], [2.248, 9.363, 24.793], [3.542, 4.107, 24.421], [7.499, 2.362, 24.802], [7.542, 4.105, 22.839], [1.559, 4.504, 18.956], [2.57, 4.134, 20.759], [10.395, 5.909, 19.453], [7.541, 0.615, 22.84], [1.285, 7.536, 19.252], [7.54, 7.609, 22.839], [4.689, 9.359, 24.844], [3.542, 0.608, 24.418], [6.494, 0.482, 19.159], [6.128, 5.858, 23.322], [5.051, 5.357, 17.33], [3.543, 7.608, 24.422], [7.498, 9.363, 24.793], [5.415, 9.404, 17.403], [2.292, 4.111, 22.834], [1.179, 9.34, 21.174], [8.793, 7.609, 24.422], [9.942, 2.358, 24.844], [10.262, 0.609, 23.028], [9.278, 7.658, 19.24], [0.805, 9.23, 17.464], [4.689, 2.357, 24.847], [3.703, 2.339, 20.96], [6.39, 2.344, 21.102], [2.649, 0.593, 20.761], [7.499, 5.861, 24.795], [8.904, 2.315, 20.914], [8.944, 5.845, 20.94], [2.291, 7.609, 22.838], [0.878, 9.36, 23.319], [8.794, 0.609, 24.423], [3.182, 8.199, 13.041], [6.491, 3.61, 12.681], [10.165, 2.321, 14.765], [4.01, 7.559, 19.223], [3.365, 2.637, 17.058], [0.674, 2.147, 17.466], [5.935, 2.188, 13.845], [1.154, 2.461, 21.015], [1.032, 7.85, 15.08], [6.494, 7.57, 19.278], [9.847, 5.082, 14.149], [6.391, 4.143, 16.971], [7.894, 4.858, 16.787], [6.335, 0.372, 16.973], [7.902, 10.403, 16.613], [1.716, 9.606, 13.909], [2.206, 0.979, 17.268], [9.441, 4.071, 19.201], [5.493, 0.843, 15.473], [2.89, 4.512, 17.417], [9.322, 0.544, 19.172], [10.427, 6.35, 17.285], [3.945, 0.655, 18.994], [0.492, 3.915, 14.505], [2.352, 0.047, 15.502], [1.13, 7.54, 16.805], [1.382, 0.509, 19.233], [3.718, 9.377, 20.926]]}, "structure_after_r2SCAN": {"cell_angstrom": [10.5, 10.5, 30.0], "elements": "Si O O O O O O O O O Si O Si O O Si Si Si O O O O Si O O O O O Si O O Si O O O Si Si O O O O O O O O Si O Si O O Si Si Si O Si Si Si Si O O Si O O Si O O O Si O O Si O O O Hf Hf Hf O O Hf Hf O O O O Hf O O O Hf O O Hf O O O Hf O O Hf Hf Hf O Hf O O O O Hf O Hf O O O Hf Hf O O O O Hf O Hf O Hf O O O O Hf O O O O O O O Hf O O O O Hf Hf O O O O O O Zr O O O O Mo O Mo O Zr Zr O O Zr O O O Mo O Mo O O", "tags": "1011111110001011000010010010010011111100010010001011111110001100110001112112111111112222111212121212212112212222211121222121221212221121112112221111111111111111111111111111", "positions_angstrom": [[6.903, 4.398, 11.432], [1.604, 3.578, 8.563], [9.086, 1.454, 9.683], [1.111, 2.125, 10.677], [7.425, 5.835, 11.955], [0.892, 9.994, 10.272], [8.011, 9.612, 9.629], [5.805, 4.656, 10.258], [5.421, 9.611, 10.575], [5.848, 6.997, 8.926], [1.526, 3.075, 7.03], [8.261, 9.441, 5.299], [8.464, 1.872, 11.113], [1.726, 1.472, 6.965], [9.782, 6.998, 11.704], [0.509, 6.409, 10.807], [8.939, 3.014, 5.945], [4.393, 4.19, 6.972], [9.164, 0.213, 7.422], [5.529, 4.785, 5.914], [3.281, 0.675, 10.236], [5.599, 0.946, 6.127], [9.341, 0.075, 5.804], [7.763, 1.186, 14.14], [7.541, 5.536, 7.483], [2.897, 3.779, 6.366], [1.658, 3.661, 13.162], [0.413, 10.182, 5.542], [8.28, 0.438, 8.742], [1.712, 6.496, 11.833], [4.138, 5.215, 8.205], [7.196, 8.347, 5.931], [0.407, 4.819, 10.432], [7.481, 8.458, 11.772], [1.963, 0.313, 12.512], [9.331, 0.973, 13.795], [1.493, 8.838, 9.292], [4.06, 2.615, 13.104], [1.435, 9.415, 7.782], [3.192, 10.084, 5.894], [8.231, 4.339, 5.242], [9.511, 1.675, 12.316], [5.116, 2.912, 7.668], [6.744, 0.899, 8.457], [8.323, 6.802, 9.709], [7.1, 5.345, 5.924], [7.702, 2.66, 6.969], [7.386, 6.855, 8.427], [3.058, 8.661, 9.699], [7.171, 6.848, 5.243], [1.486, 3.612, 10.159], [4.887, 5.828, 9.562], [1.8, 0.682, 10.957], [8.042, 3.404, 10.836], [4.112, 9.895, 9.668], [8.225, 7.074, 11.316], [6.996, 9.737, 10.886], [1.708, 10.411, 6.526], [7.702, 8.119, 7.46], [9.097, 1.572, 5.153], [3.208, 3.854, 12.544], [3.7, 5.338, 13.018], [4.488, 10.1, 8.123], [6.295, 1.896, 7.266], [0.763, 7.403, 9.52], [10.143, 10.092, 13.908], [5.653, 8.899, 5.949], [4.717, 10.113, 6.514], [10.487, 3.394, 6.456], [2.904, 3.914, 10.932], [3.261, 6.727, 12.2], [4.096, 6.553, 10.782], [4.61, 5.536, 24.902], [1.052, 5.486, 21.216], [5.117, 5.612, 19.635], [6.049, 9.04, 23.376], [10.286, 1.919, 19.409], [3.935, 3.778, 19.277], [8.879, 9.056, 21.081], [7.758, 0.24, 20.762], [2.507, 7.28, 20.79], [5.907, 3.37, 15.382], [6.465, 3.879, 19.204], [6.344, 5.502, 21.249], [2.168, 5.538, 24.851], [0.798, 2.039, 23.37], [9.86, 9.038, 24.902], [4.934, 0.289, 23.084], [3.628, 5.526, 21.069], [5.078, 2.001, 19.582], [6.326, 9.043, 21.207], [10.183, 7.289, 23.088], [5.099, 8.927, 19.5], [4.935, 7.288, 23.089], [6.053, 2.032, 17.602], [10.184, 3.789, 23.086], [10.368, 9.011, 19.569], [2.168, 2.039, 24.844], [2.573, 6.374, 17.016], [8.714, 3.787, 24.479], [6.051, 2.038, 23.381], [7.834, 3.78, 20.764], [9.86, 5.538, 24.902], [7.771, 7.314, 20.791], [1.354, 4.202, 15.932], [4.934, 3.787, 23.088], [2.21, 0.286, 22.889], [7.212, 0.785, 11.466], [0.799, 5.539, 23.376], [2.168, 9.042, 24.849], [3.462, 3.786, 24.477], [7.419, 2.041, 24.858], [7.462, 3.784, 22.895], [1.468, 4.228, 18.992], [2.468, 3.828, 20.804], [10.299, 5.605, 19.488], [7.462, 0.294, 22.895], [1.185, 7.237, 19.306], [7.461, 7.288, 22.894], [4.609, 9.038, 24.9], [3.462, 0.287, 24.474], [6.366, 0.205, 19.214], [6.048, 5.537, 23.378], [4.959, 5.078, 17.403], [3.463, 7.287, 24.478], [7.419, 9.042, 24.849], [5.253, 9.18, 17.419], [2.212, 3.79, 22.89], [1.092, 9.021, 21.231], [8.713, 7.288, 24.478], [9.862, 2.037, 24.899], [10.183, 0.288, 23.084], [9.174, 7.356, 19.288], [0.767, 8.971, 17.527], [4.609, 2.036, 24.903], [3.614, 2.035, 21.039], [6.299, 2.03, 21.174], [2.549, 0.295, 20.81], [7.419, 5.539, 24.851], [8.804, 1.99, 20.978], [8.857, 5.542, 20.985], [2.211, 7.288, 22.894], [0.799, 9.038, 23.374], [8.714, 0.288, 24.479], [3.164, 8.092, 13.068], [6.455, 3.564, 12.722], [10.192, 2.063, 14.756], [3.91, 7.244, 19.279], [3.171, 2.351, 17.079], [0.498, 1.821, 17.524], [5.921, 2.057, 13.812], [1.06, 2.16, 21.071], [0.948, 7.641, 15.112], [6.392, 7.26, 19.319], [9.749, 4.81, 14.151], [6.3, 3.875, 17.038], [7.823, 4.554, 16.907], [6.162, 0.149, 16.942], [7.748, 10.21, 16.63], [1.634, 9.417, 13.886], [2.038, 0.674, 17.308], [9.348, 3.759, 19.277], [5.427, 0.622, 15.395], [2.798, 4.23, 17.451], [9.185, 0.216, 19.223], [10.327, 6.118, 17.309], [3.806, 0.387, 19.041], [0.448, 3.692, 14.501], [2.221, -0.192, 15.516], [1.049, 7.283, 16.826], [1.241, 0.224, 19.316], [3.627, 9.082, 20.947]]}, "run_times": ["melt and quench of 2 cells with the learned potential PET-MAD, 64 runs (172 atoms): 2,144 to 6,633 s each on 4 vCPUs (AMD EPYC, Intel Xeon).", "r²SCAN relaxation, 127 runs (172 atoms): 118 to 975 s each on 16 vCPUs (AMD EPYC, Intel Xeon).", "HSE06 single point, 4 runs (172 atoms): 532 to 841 s each on 16 vCPUs (AMD EPYC)."]}